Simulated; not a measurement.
{"formula": "K2S5", "space_group": "P2_12_12_1", "property": "Seebeck coefficient against doping and temperature", "of": {"carriers": "electrons"}, "method": {"name": "Boltzmann equation at a constant relaxation time, on HSE06's bands with spin–orbit coupling, as our own script fitted them to its levels and r²SCAN's", "program": "The DFT code and BoltzTraP2 26.3.1", "known_error": "In our only tests with gaps over 1 eV in r²SCAN, on three oxides and TiCoSb, whose gaps reach 2.2 eV, it fell short of all 14 measured coefficients, typically by a third. Our checks add no k-points between the lines that a note describes, so a value can occasionally be off by several times what they show, above all where many bands cross near an edge, as in a supercell."}, "notes": ["Each mass is that of one parabolic band with as many electrons and the same conductivity or Seebeck coefficient.", "The values without an axis are for grains of all orientations side by side.", "While one sign of carrier conducts, the coefficient depends on how the relaxation time changes with energy, and not on its length. The second set of values has scattering in proportion to the density of states, which in doped crystals missed measurements by more, nearly always falling short, and sometimes had the wrong sign.", "The highest power factor is sought among the dopings of 10¹⁷ to 10²¹ per cm³ that give the coefficient the carriers' own sign, and leave the Fermi level within 0.5 eV of the gap.", "Doping only moves the Fermi level in the static crystal's bands, which is crude at 10²¹ per cm³. Phonon drag and polarons are left out, and whether the crystal can be so doped or so heated isn't calculated.", "The remaining notes are on the crystal's structure and ground state.", "The gap in r²SCAN+rVV10 is typically 20 to 30% too narrow, by our tests."], "caution": "The crystal's structure or ground state is in some doubt; see the notes after the results.", "values": {"net_doping_per_cm3": [1e+18, 1e+19, 1e+20, 1e+21], "seebeck_coefficient_microvolt_per_K": {"300 K": [-575, -378, -195, -60], "600 K": [-672, -474, -279, -101], "900 K": [-715, -517, -320, -129]}, "seebeck_coefficient_with_scattering_by_density_of_states_microvolt_per_K": {"300 K": [-505, -309, -132, -28], "600 K": [-611, -413, -222, -62], "900 K": [-665, -467, -272, -92]}, "seebeck_coefficient_by_axis_microvolt_per_K": {"a": {"300 K": [-569, -372, -187, -44], "600 K": [-656, -458, -263, -88], "900 K": [-701, -503, -306, -120]}, "b": {"300 K": [-562, -366, -190, -87], "600 K": [-693, -496, -304, -135], "900 K": [-747, -549, -352, -163]}, "c": {"300 K": [-583, -386, -202, null], "600 K": [-669, -471, -275, null], "900 K": [-704, -506, -308, null]}}, "conductivity_over_relaxation_time_1e18_per_ohm_m_s": {"300 K": [0.021, 0.2, 1.9, 14], "600 K": [0.016, 0.16, 1.6, 13], "900 K": [0.013, 0.13, 1.3, 11]}, "conductivity_over_relaxation_time_by_axis_1e18_per_ohm_m_s": {"a": {"300 K": [0.016, 0.16, 1.5, 9.0], "600 K": [0.012, 0.12, 1.1, 7.8], "900 K": [0.0088, 0.088, 0.86, 6.6]}, "b": {"300 K": [0.014, 0.14, 1.2, 11], "600 K": [0.011, 0.11, 1.1, 11], "900 K": [0.011, 0.11, 1.0, 10]}, "c": {"300 K": [0.032, 0.32, 3.0, null], "600 K": [0.025, 0.25, 2.5, null], "900 K": [0.02, 0.2, 2.0, null]}}, "fermi_level_above_the_conduction_band_bottom_eV": {"300 K": [-0.11, -0.05, 0.02, 0.15], "600 K": [-0.28, -0.16, -0.04, 0.13], "900 K": [-0.48, -0.3, -0.11, 0.1]}, "conductivity_mass_in_electron_masses": {"300 K": [1.4, 1.4, 1.5, 1.9], "600 K": [1.8, 1.8, 1.8, 2.2], "900 K": [2.1, 2.1, 2.2, 2.6]}, "seebeck_mass_in_electron_masses": {"300 K": [1.9, 1.9, 2.0, 2.0], "600 K": [2.0, 2.0, 2.0, 1.8], "900 K": [1.9, 1.9, 1.8, 1.7]}, "highest_power_factor_over_relaxation_time_1e10_W_per_m_K2_s": {"300 K": 8.0, "600 K": 16, "900 K": 20}, "doping_at_that_power_factor_per_cm3": {"300 K": 3e+20, "600 K": 4e+20, "900 K": 5e+20}, "seebeck_coefficient_at_that_power_factor_microvolt_per_K": {"300 K": -136, "600 K": -169, "900 K": -182}, "gap_of_these_bands_eV": 2.67}, "structure": {"cell": {"a": 6.388, "b": 6.597, "c": 16.879}, "sites": [["K", "4a", 0.0832, 0.2466, 0.1611], ["K", "4a", 0.1148, 0.4155, 0.512], ["S", "4a", 0.0548, 0.7497, 0.159], ["S", "4a", 0.055, 0.6137, 0.801], ["S", "4a", 0.0744, 0.363, 0.8754], ["S", "4a", 0.087, 0.9175, 0.5216], ["S", "4a", 0.2462, 0.838, 0.8488]], "relaxed_in": "r²SCAN+rVV10", "starting_structure": "a calculated one from the Materials Project"}, "ground_state": {"method": "r²SCAN+rVV10", "program": "dft", "energy_above_hull_meV_per_atom": 0, "magnetic_order": "none"}, "notes_on_the_results": {"notes": ["The bands are r²SCAN's, corrected by a fit to HSE06's own levels at 34 k-points. Near the edges the fit misses a point that is left out of it by about 7 meV, on average.", "The bands have a gap of 2.67 eV, against a gap of 1.94 eV in r²SCAN with spin–orbit coupling.", "The sums count the calculated bands' states within 1.2 eV of the band edges, with BoltzTraP2's limit on the Fermi function's argument (fd._FD_XMAX) set to 60. For the second set, our script finds the mean squared velocity at each energy in bins of 0.005 meV, on up to eight randomly shifted k-meshes.", "BoltzTraP2 interpolated the bands from 549 k-points that symmetry leaves distinct, and misses further points near the edges by about 1 meV. The crystal's lattice planes lie up to 16.9 Å apart, so each k-point near a band edge was put on a line of 16 across the zone, at right angles to those planes. As a check, the sums were repeated with lines of half as many, and with a Fourier series that is smoother from one line to the next, each time with other random shifts. That changes the given tables of Seebeck coefficients and conductivities by 5% or less, with a coefficient's size taken as at least 86 μV/K and at most 500. Any that it changes by over 5%, or doesn't give, is null, as is an axis's coefficient wherever its conductivity is. So is any mass or power factor that rests on one, or itself changes by over 10%, or whose best doping isn't settled.", "The remaining notes are on the crystal's structure and ground state.", "Only estimates put some other structures of this formula higher, so one may still be lower. They rest partly on a stored DFT result in the DFT code's r²SCAN, shifted by a fit to the scale of the DFT code's r²SCAN+rVV10, and partly on a structure that a learned potential relaxed, and DFT didn't."]}, "run_times": {"this_property": ["r²SCAN single point (28 atoms, 18 k-points): 27 s on 4 vCPUs (AMD EPYC).", "r²SCAN single point (28 atoms, 60 k-points): 17 s on 16 vCPUs (AMD EPYC).", "r²SCAN single point with band energies, 2 runs (28 atoms, 18 k-points): 14 s (bands at 12 k-points) and 34 s (bands at 38 k-points) on 16 vCPUs (AMD EPYC).", "r²SCAN+SOC single point with band energies, 6 runs (28 atoms, 18 k-points): from 52 s (bands at 18 k-points) to 2.4 min (bands at 46 k-points) on 16 vCPUs (Intel Xeon), summing to 9.0 min.", "Gaussian-process model of a hybrid's correction to the bands, 3 runs: 1 to 2 s each on 4 vCPUs (AMD EPYC), summing to 4 s.", "HSE06+SOC single point with band energies, 5 runs (28 atoms, 9 k-points, bands at 6 k-points, light settings): 4.6 to 7.7 min each on 32 vCPUs (Intel Xeon), summing to 29 min.", "r²SCAN+SOC single point with band energies, 6 runs (28 atoms, 18 k-points): from 2.8 min (bands at 73 k-points) to 4.2 min (bands at 72 k-points) on 16 vCPUs (Intel Xeon), summing to 20 min.", "BoltzTraP2, band interpolation and Boltzmann transport, 3 runs (28 atoms, 36 bands): from 39 s to 41 s (both of those: 549 irreducible k-points) on 4 vCPUs (AMD EPYC), summing to 2.0 min.", "Together these used 23 vCPU-hours."]}}